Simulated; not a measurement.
{"formula": "ZnAu2(CN)8·8H2O", "space_group": "P-1", "property": "Seebeck coefficient against doping and temperature", "of": {"carriers": "electrons"}, "method": {"name": "Boltzmann equation at a constant relaxation time, on HSE06's bands with spin–orbit coupling, as our own script fitted them to its levels and r²SCAN's", "program": "The DFT code and BoltzTraP2 26.3.1", "known_error": "In our only tests with gaps over 1 eV in r²SCAN, on three oxides and TiCoSb, whose gaps reach 2.2 eV, it fell short of all 14 measured coefficients, typically by a third. Our checks add no k-points between the lines that a note describes, so a value can occasionally be off by several times what they show, above all where many bands cross near an edge, as in a supercell."}, "notes": ["Each mass is that of one parabolic band with as many electrons and the same conductivity or Seebeck coefficient.", "While one sign of carrier conducts, the coefficient depends on how the relaxation time changes with energy, and not on its length. The second set of values has scattering in proportion to the density of states, which in doped crystals missed measurements by more, nearly always falling short, and sometimes had the wrong sign.", "The highest power factor is sought among the dopings of 10¹⁷ to 10²¹ per cm³ that give the coefficient the carriers' own sign, and leave the Fermi level within 0.5 eV of the gap.", "Doping only moves the Fermi level in the static crystal's bands, which is crude at 10²¹ per cm³. Phonon drag and polarons are left out, and whether the crystal can be so doped or so heated isn't calculated.", "The remaining notes are on the crystal's structure and ground state.", "In our tests on compounds of Rh, Ir, Pd, Pt or Au with oxygen or a halogen, the gap in r²SCAN+rVV10 was typically 30 to 50% narrower than HSE06's, which may itself be too wide."], "caution": "Some of these results are doubtful; see the notes after them.", "values": {"net_doping_per_cm3": [1e+18, 1e+19, 1e+20, 1e+21], "seebeck_coefficient_microvolt_per_K": {"300 K": [-671, -472, -273, -73], "600 K": [-713, -514, -315, -107], "900 K": [-734, -535, -336, -131]}, "seebeck_coefficient_with_scattering_by_density_of_states_microvolt_per_K": {"300 K": [-682, -483, -284, -72], "600 K": [-708, -510, -309, -90], "900 K": [-721, -522, -322, -110]}, "seebeck_coefficient_by_axis_microvolt_per_K": {"best conducting": {"300 K": [-667, -469, -270, -71], "600 K": [-710, -511, -312, -104], "900 K": [-730, -532, -332, -126]}, "second": {"300 K": [-685, -486, -286, -79], "600 K": [-723, -524, -325, -117], "900 K": [-746, -548, -349, -146]}, "third": {"300 K": [null, null, null, null], "600 K": [null, null, null, null], "900 K": [null, null, null, null]}}, "conductivity_over_relaxation_time_1e18_per_ohm_m_s": {"300 K": [0.0092, 0.092, 0.92, 9.7], "600 K": [0.0089, 0.089, 0.88, 8.2], "900 K": [0.0075, 0.075, 0.75, 6.5]}, "conductivity_over_relaxation_time_by_axis_1e18_per_ohm_m_s": {"best conducting": {"300 K": [0.022, 0.22, 2.2, 23], "600 K": [0.021, 0.21, 2.1, 19], "900 K": [0.018, 0.18, 1.7, 15]}, "second": {"300 K": [0.0052, 0.052, 0.53, 6.2], "600 K": [0.0055, 0.055, 0.55, 5.4], "900 K": [0.0049, 0.049, 0.49, 4.5]}, "third": {"300 K": [null, null, null, null], "600 K": [null, null, null, null], "900 K": [null, null, null, null]}}, "fermi_level_above_the_conduction_band_bottom_eV": {"300 K": [-0.15, -0.09, -0.03, 0.08], "600 K": [-0.33, -0.22, -0.09, 0.07], "900 K": [-0.54, -0.36, -0.18, 0.04]}, "conductivity_mass_in_electron_masses": {"300 K": [3.1, 3.1, 3.1, 2.9], "600 K": [3.2, 3.2, 3.2, 3.4], "900 K": [3.7, 3.7, 3.8, 4.3]}, "seebeck_mass_in_electron_masses": {"300 K": [3.9, 3.9, 3.8, 2.5], "600 K": [2.7, 2.7, 2.7, 2.0], "900 K": [2.1, 2.1, 2.1, 1.7]}, "highest_power_factor_over_relaxation_time_1e10_W_per_m_K2_s": {"300 K": 8.9, "600 K": 13, "900 K": 13}, "doping_at_that_power_factor_per_cm3": {"300 K": 3e+20, "600 K": 4e+20, "900 K": 5e+20}, "seebeck_coefficient_at_that_power_factor_microvolt_per_K": {"300 K": -170, "600 K": -186, "900 K": -194}, "gap_of_these_bands_eV": 5.56}, "structure": {"cell": {"a": 6.369, "b": 8.289, "c": 10.159, "alpha": 93.61, "beta": 104.9, "gamma": 99.47}, "sites": [["Zn", "1a", 0, 0, 0], ["Au", "1f", 0.5, 0, 0.5], ["Au", "1g", 0, 0.5, 0.5], ["C", "2i", 0.01, 0.4241, 0.6832], ["C", "2i", 0.0967, 0.7309, 0.5893], ["C", "2i", 0.3233, 0.0063, 0.3081], ["C", "2i", 0.4531, 0.2246, 0.5519], ["O", "2i", 0.0151, 0.2547, 0.0304], ["O", "2i", 0.2613, 0.0285, 0.9123], ["O", "2i", 0.3974, 0.4476, 0.163], ["O", "2i", 0.4154, 0.7034, 0.0027], ["N", "2i", 0.0215, 0.3826, 0.7906], ["N", "2i", 0.1523, 0.8645, 0.642], ["N", "2i", 0.2242, 0.0099, 0.1966], ["N", "2i", 0.4291, 0.3553, 0.5834], ["H", "2i", 0.0195, 0.3016, 0.9439], ["H", "2i", 0.1461, 0.3202, 0.0986], ["H", "2i", 0.2307, -0.0051, 0.8148], ["H", "2i", 0.2672, 0.7299, 0.9752], ["H", "2i", 0.3834, 0.1248, 0.9384], ["H", "2i", 0.4051, 0.6181, 0.0651], ["H", "2i", 0.4702, 0.4932, 0.2576], ["H", "2i", 0.4975, 0.3906, 0.1259]], "relaxed_in": "r²SCAN+rVV10", "starting_structure": "a measured one from the Crystallography Open Database"}, "ground_state": {"method": "r²SCAN+rVV10", "program": "dft", "energy_above_hull_meV_per_atom": 298, "magnetic_order": "none"}, "notes_on_the_results": {"notes": ["The bands are r²SCAN's, corrected by a fit to HSE06's own levels at 49 k-points. Near the edges the fit misses a point that is left out of it by about 15 meV, on average.", "The bands have a gap of 5.56 eV, against a gap of 4.00 eV in r²SCAN with spin–orbit coupling.", "Within 0.3 eV of their bottom, the conduction bands have minima at the zone-boundary point k = (0.5, 0, 0) (one valley), at the zone-boundary point k = (0.5, 0, −0.5) (one valley, 0.18 eV higher) and at the zone-boundary point k = (0, 0, 0.5) (one valley, 0.25 eV higher). Here k is in the reciprocal axes of the conventional cell. Valleys with a barrier of under 15 meV between them count as one. Where two bands cross, the interpolation can make the crossing look like a valley.", "The sums count the calculated bands' states within 1.2 eV of the band edges, with BoltzTraP2's limit on the Fermi function's argument (fd._FD_XMAX) set to 60. For the second set, our script finds the mean squared velocity at each energy in bins of 0.005 meV, on up to eight randomly shifted k-meshes.", "BoltzTraP2 interpolated the bands from 362 k-points that symmetry leaves distinct, and misses further points near the edges by about 1 meV. The crystal's lattice planes lie up to 9.8 Å apart, so each k-point near a band edge was put on a line of 12 across the zone, at right angles to those planes. As a check, the sums were repeated with lines of half as many, and with a Fourier series that is smoother from one line to the next, each time with other random shifts. That changes the given tables of Seebeck coefficients and conductivities by 5% or less, with a coefficient's size taken as at least 86 μV/K and at most 500. Any that it changes by over 5%, or doesn't give, is null, as is an axis's coefficient wherever its conductivity is. So is any mass or power factor that rests on one, or itself changes by over 10%, or whose best doping isn't settled. The values along an axis are null wherever it conducts under 2% as well as the best, since the fit's errors of a few meV can exceed the bands' own dispersion along it.", "The values without an axis are for grains of all orientations side by side. In so low a symmetry the axes are the conductivity's principal ones, which are found anew at each doping and temperature. It can conduct under 5% as well along the third as it does at best, so the coefficient there is of little use.", "The remaining notes are on the crystal's structure and ground state.", "Its volume ends 6% smaller than in the measured structure from which it began. The calculation leaves out thermal and zero-point expansion."]}, "run_times": {"this_property": ["r²SCAN single point, 2 runs (43 atoms): 9 s (24 k-points) and 25 s (90 k-points) on 16 vCPUs (AMD EPYC).", "r²SCAN single point with band energies, 3 runs (43 atoms, 24 k-points): from 15 s (bands at 30 k-points) to 24 s (bands at 62 k-points) on 16 vCPUs (AMD EPYC), summing to 63 s.", "r²SCAN+SOC single point with band energies, 5 runs (43 atoms, 24 k-points): from 33 s (bands at 7 k-points) to 3.5 min (bands at 46 k-points) on 16 vCPUs (Intel Xeon), summing to 8.6 min.", "Gaussian-process model of a hybrid's correction to the bands, 4 runs: 1 to 3 s each on 4 vCPUs (AMD EPYC), summing to 8 s.", "HSE06+SOC single point with band energies, 7 runs (43 atoms, 12 k-points, bands at 6 k-points, light settings): 2.1 to 2.8 min each on 32 vCPUs (Intel Xeon), summing to 17 min.", "r²SCAN+SOC single point with band energies, 3 runs (43 atoms, 24 k-points, bands at 74 k-points): 2.6 to 12 min each on 16 vCPUs (Intel Xeon), summing to 21 min.", "BoltzTraP2, band interpolation and Boltzmann transport, 3 runs (43 atoms, 17 bands): from 22 s (362 irreducible k-points) to 26 s (182 irreducible k-points) on 4 vCPUs (AMD EPYC), summing to 70 s.", "BoltzTraP2, band interpolation and search for valleys (43 atoms, 17 bands, 146 irreducible k-points): 4 s on 4 vCPUs (AMD EPYC).", "Together these used 17 vCPU-hours."]}}